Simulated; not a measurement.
{"formula": "UIn3", "space_group": "Pm-3m", "property": "surface energy and work function", "of": {"face": "(1 1 0)", "termination": "half a plane of In, with UIn at 1.64 Å beneath it as cut"}, "method": {"name": "r²SCAN on a slab", "program": "dft", "known_error": "In our r²SCAN tests on four faces of Fe and Ni, work functions were 0.25 to 1.0 eV too low, and Fe's mean surface energy matched measurement; other magnets' are untested."}, "notes": ["The slab was started in the crystal's magnetic order, and no other was tried at the face.", "Its f electrons can settle in other orbitals than the crystal's, which isn't checked directly. In our tests that moved a metal's surface energy by about 0.1 J/m², and made an oxide's far too high.", "The surface stress is rough: in our test on one face of a metal, it went from 0.8 to 1.9 N/m with the mesh and the thickness.", "The moments are sizes, for each element's outermost atoms, however deep those lie. Each is within a sphere whose radius is about 0.4 of its atom's shortest bond, so a change in that bond at the face changes the value by that alone.", "The cut leaves half of one plane on each side, and a face that ends in a whole plane can have very different values.", "The cut breaks 19.8 In–In (3.27 Å) and 19.8 U–In (3.27 Å) bonds per nm², for the two new faces together.", "The slab is bare and stoichiometric. A learned potential (PET-OMat) chose its cut and starting positions, from which r²SCAN relaxed it. A reconstruction may have been missed, and no other thickness was tried.", "The values leave out spin–orbit coupling.", "The remaining notes are on the crystal's structure and ground state.", "A partly filled 5f shell has several states in r²SCAN, and a calculation can end in one that is up to 0.1 eV per atom above the lowest, with another gap and another ranking of the magnetic orders. In our tests, r²SCAN's volumes for metals with moments on uranium ran from 4% too small to 7% too large.", "DFT can miss strong correlation in the 5f bands of uranium, so the real states at the Fermi level may be quite different.", "r²SCAN can give a metal moments that are too large, or that the real one lacks, and can choose the wrong order."], "caution": "Some of these results are doubtful; see the notes after them.", "structure": {"cell": {"a": 4.63}, "sites": [["U", "1a", 0, 0, 0], ["In", "3c", 0, 0.5, 0.5]], "relaxed_in": "r²SCAN", "starting_structure": "a measured one from the Crystallography Open Database", "slab": {"atoms": 32, "thickness_A": 13.1, "surface_cell": {"a": 6.55, "b": 9.26, "gamma": 90.0}}}, "values": {"surface_energy_J_per_m2": 1.15, "work_function_eV": 3.86, "tensile_surface_stress_averaged_over_directions_N_per_m": 0.1, "outer_atoms_move_out_from_slab_middle_A": {"In": -0.19}, "moment_within_spheres_of_topmost_atoms_μB": {"U": 2.76}, "their_moment_within_spheres_in_the_crystal_μB": {"U": 2.56}}, "ground_state": {"method": "r²SCAN", "program": "dft", "energy_above_hull_meV_per_atom": 0, "magnetic_order": "antiferromagnetic"}, "notes_on_the_results": {"notes": ["Those differ slightly, which adds to the error of any difference between the runs, and can by itself fail a check.", "Another cut of this face gives 1.12 J/m², as the mean of its two sides.", "The remaining notes are on the crystal's structure and ground state.", "The ground state's moments on uranium are the spins alone, without the orbital moments that spin–orbit coupling brings. The real moments on uranium, and their order, may be quite different, and in many such metals they vanish."]}, "run_times": {"this_property": ["The learned potential PET-OMat, first guess at the structure, which DFT may not use (8 atoms): 12 s on 4 vCPUs (Intel Xeon).", "The learned potential PET-OMat, screening and relaxations of candidate slabs, 3 runs (at most 96 atoms): from 18 s (1 face) to 66 s (9 faces) on 16 vCPUs (AMD EPYC), summing to 1.8 min.", "r²SCAN relaxation in a fixed cell, 3 runs (spin-polarised, cell with vacuum): from 3.3 min (16 atoms, 36 k-points, 5 steps) to 20 min (32 atoms, 24 k-points, 5 steps) on 16 vCPUs (Intel Xeon), summing to 32 min.", "r²SCAN single point, 3 runs (spin-polarised, cell with vacuum): from 2.9 min (16 atoms, 81 k-points) to 16 min (32 atoms, 54 k-points) on 16 vCPUs (Intel Xeon), summing to 24 min.", "r²SCAN single point, 2 runs (8 atoms, spin-polarised): 1.8 min (1,053 k-points) and 2.9 min (1,080 k-points) on 4 vCPUs (Intel Xeon).", "r²SCAN single point, 2 runs (spin-polarised): 32 s (8 atoms, 1,134 k-points) and 3.0 min (32 atoms, 54 k-points, cell with vacuum) on 16 vCPUs (Intel Xeon).", "r²SCAN relaxation in a fixed cell (32 atoms, 24 k-points, spin-polarised, cell with vacuum, 7 steps): 3.2 min on 16 vCPUs (Intel Xeon).", "Together these used 18 vCPU-hours.", "These runs were for 4 cuts of its faces together."]}}